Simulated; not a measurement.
{"formula": "C6H18O8P2Zn", "space_group": "C2/c", "property": "effective masses", "method": {"name": "r²SCAN+rVV10 without spin–orbit coupling or phonons, as the bare bands' conductivity masses, averaged over each edge's carriers at 300 K", "program": "The DFT code and BoltzTraP2 26.3.1", "known_error": "In our tests against HSE06 with spin–orbit coupling, r²SCAN's mean masses were 8% off for the electrons of 12 semiconductors and 13% off for the holes of nine, which were mostly too light."}, "notes": ["A carrier's mass is the harmonic mean over directions.", "The distance to the next band is the least at one k-point, among the states within 0.1 eV of the edge.", "Values are capped at 50 mₑ. A heavier mass is only rough, and the interpolation's noise can make it far too light.", "Coordinates of k are in the reciprocal axes of the conventional cell.", "The remaining notes are on the crystal's structure and ground state.", "The gap in r²SCAN+rVV10 is typically 20 to 30% too narrow, by our tests."], "caution": "The crystal's structure or ground state is in some doubt; see the notes after the results.", "values": {"electron_mass_mₑ": 1.3, "electron_masses_by_direction_mₑ": {"along b": 0.93, "at 3° from c": 0.95, "at 3° from the normal to the bc plane": 7.5}, "electron_density_of_states_mass_mₑ": 1.7, "effective_density_of_conduction_states_at_300_K_per_cm3": 5.7e+19, "conduction_bottom_at": "Γ", "distance_to_the_next_conduction_band_eV": 0.92, "hole_mass_mₑ": 1.5, "hole_masses_by_direction_mₑ": {"at 32° from the normal to the ab plane": 0.53, "at 11° from [10−1]": 16, "along b": "over 50"}, "hole_density_of_states_mass_mₑ": 11, "effective_density_of_valence_states_at_300_K_per_cm3": 9.7e+20, "valence_top_at": "zone-boundary point k = (1, 0, 0)", "distance_to_the_next_valence_band_eV": 0.0}, "structure": {"cell": {"a": 19.58, "b": 8.103, "c": 8.14, "beta": 101.23}, "sites": [["Zn", "4e", 0, 0.0568, 0.25], ["H", "8f", 0.0394, 0.3169, 0.5225], ["H", "8f", 0.0844, 0.3799, 0.6942], ["H", "8f", 0.0903, 0.4694, 0.9871], ["H", "8f", 0.136, 0.2411, 0.3542], ["H", "8f", 0.1667, 0.0157, 0.1701], ["H", "8f", 0.1835, 0.3841, 0.2593], ["H", "8f", 0.2122, 0.1592, 0.0681], ["H", "8f", 0.2075, 0.2709, 0.6378], ["H", "8f", 0.2459, 0.0716, 0.438], ["C", "8f", 0.1693, 0.1459, 0.1359], ["C", "8f", 0.1806, 0.2534, 0.2929], ["C", "8f", 0.2464, 0.2052, 0.4165], ["P", "8f", 0.0904, 0.1909, 0.991], ["O", "8f", 0.0291, 0.1977, 0.0826], ["O", "8f", 0.0811, 0.0697, 0.8468], ["O", "8f", 0.0806, 0.3811, 0.5727], ["O", "8f", 0.0984, 0.3668, 0.9151]], "relaxed_in": "r²SCAN+rVV10", "starting_structure": "a measured one from the Crystallography Open Database"}, "ground_state": {"method": "r²SCAN+rVV10", "program": "dft", "energy_above_hull_meV_per_atom": 42, "magnetic_order": "none"}, "notes_on_the_results": {"notes": ["Holes, whose edge lies at the zone-boundary point k = (1, 0, 0): 0.53 mₑ at 32° from the normal to the ab plane, 16.2 at 11° from [10−1] and 150 along b, with a harmonic mean of 1.53. Their density-of-states mass, with all bands and valleys, is 11.4 mₑ. At the edge's own wavevector, the next band lies 0.27 eV lower. Among the states within 0.1 eV of the edge, that vertical distance falls to zero.", "The remaining notes are on the crystal's structure and ground state.", "Its volume ends 6% smaller than in the measured structure from which it began."]}, "run_times": {"this_property": ["r²SCAN+rVV10 single point with band energies, 7 runs (70 atoms, 15 k-points): from 9 s (bands at 1 k-point) to 59 s (bands at 320 k-points) on 16 vCPUs (AMD EPYC), summing to 5.0 min.", "BoltzTraP2, band interpolation and Boltzmann transport (70 atoms, 9 bands, 749 irreducible k-points): 20 s on 4 vCPUs (AMD EPYC).", "Together these used 81 vCPU-minutes."]}}